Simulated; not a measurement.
{"formula": "KN2SO2F5", "space_group": "P2_1/m", "property": "effective masses", "method": {"name": "r²SCAN+rVV10 without spin–orbit coupling or phonons, as the bare bands' conductivity masses, averaged over each edge's carriers at 300 K", "program": "The DFT code and BoltzTraP2 26.3.1"}, "notes": ["The layers lie in the ab plane.", "A carrier's mass is the harmonic mean over directions.", "The distance to the next band is the least at one k-point, among the states within 0.1 eV of the edge.", "Values are capped at 50 mₑ. A heavier mass is only rough, and the interpolation's noise can make it far too light.", "Coordinates of k are in the reciprocal axes of the conventional cell.", "The remaining notes are on the crystal's structure and ground state.", "The gap in r²SCAN+rVV10 is typically 20 to 30% too narrow, by our tests."], "caution": "Some of these results are doubtful; see the notes after them.", "structure": {"cell": {"a": 5.091, "b": 5.287, "c": 10.544, "beta": 101.68}, "sites": [["K", "2e", 0.0386, 0.25, 0.1545], ["N", "2e", 0.297, 0.25, 0.8305], ["N", "2e", 0.515, 0.25, 0.9227], ["S", "2e", 0.3283, 0.25, 0.6729], ["O", "2e", 0.4705, 0.25, 0.0352], ["O", "2e", 0.7504, 0.25, 0.9053], ["F", "2e", 0.3313, 0.25, 0.5224], ["F", "4f", 0.0993, 0.0368, 0.643], ["F", "4f", 0.4471, 0.5318, 0.3118]], "relaxed_in": "r²SCAN+rVV10", "starting_structure": "a measured one from the Crystallography Open Database"}, "values": {"electron_mass_mₑ": 4.2, "electron_masses_by_direction_mₑ": {"at 2° from a": 2.6, "along b": 3.9, "at 2° from the normal to the ab plane": 12}, "electron_mass_within_layers_mₑ": 3.1, "electron_density_of_states_mass_mₑ": 6.0, "effective_density_of_conduction_states_at_300_K_per_cm3": 3.7e+20, "conduction_bottom_at": "near k = (0, 0.31, 0)", "distance_to_the_next_conduction_band_eV": 0.0, "hole_mass_mₑ": 15, "hole_masses_by_direction_mₑ": {"along a": 8.0, "along b": 14, "normal to the ab plane": "over 50"}, "hole_mass_within_layers_mₑ": 10, "hole_density_of_states_mass_mₑ": 17, "effective_density_of_valence_states_at_300_K_per_cm3": 1.8e+21, "valence_top_at": "near k = (0.5, 0.39, −0.17)", "distance_to_the_next_valence_band_eV": 0.0}, "ground_state": {"method": "r²SCAN+rVV10", "program": "dft", "energy_above_hull_meV_per_atom": 296, "magnetic_order": "none"}, "notes_on_the_results": {"notes": ["Holes, whose edge lies at a point near k = (0.5, 0.39, −0.17): 7.98 mₑ along a, 14.1 along b and over 3600 normal to the ab plane, with a harmonic mean of 15.3. Within the layers the mass runs from 7.98 mₑ along a to 14.1 along b, with a harmonic mean of 10.2. Their density-of-states mass, with all bands and valleys, is 17.1 mₑ. At the edge's own wavevector, the next band lies 0.03 eV lower. Among the states within 0.1 eV of the edge, that vertical distance falls to zero."], "on_the_method": {"known_error": "We have no test on bands as narrow as its electrons' and holes', whose masses depend strongly on the functional, and whose real carriers often hop as small polarons."}}, "run_times": {"this_property": ["r²SCAN+rVV10 single point with band energies, 6 runs (22 atoms, 36 k-points): from 12 s (bands at 184 k-points) to 18 s (bands at 289 k-points) on 16 vCPUs (AMD EPYC), summing to 94 s.", "r²SCAN+rVV10 single point with band energies (22 atoms, 36 k-points, bands at 2 k-points): 10 s on 4 vCPUs (AMD EPYC).", "BoltzTraP2, band interpolation and Boltzmann transport (22 atoms, 7 bands, 735 irreducible k-points): 27 s on 4 vCPUs (Intel Xeon).", "Together these used 28 vCPU-minutes."]}}